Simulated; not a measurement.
{"material": "amorphous SiO₂/largely crystalline HfO₂ with an oxide layer of 50% La and 50% Pm", "family": "dipole layers between amorphous silica and largely crystalline hafnia", "design": {"dopant": "La", "codopant": "Pm", "share": 50}, "added_cations_1e14_per_cm2": {"La": 3.63, "Pm": 3.63}, "method": "Learned potentials made this structure. NEP89 quenched the two films, and PET-MAD relaxed them, and then, with every mass set to 25 u, melted the middle of the stack at 5000 K, held it at 3200 K for 4.5 ps, cooled it to 1400 K in 9 ps and then to 100 K, and relaxed it. r²SCAN in our DFT code at 500 eV (PAW, Γ point, dipole correction) then relaxed it for up to 12 steps, towards 0.12 eV/Å. Atoms tagged 0 stayed where the potentials put them, and those tagged 2 moved as one body. The undoped stacks' and crystalline oxides' values were calculated beforehand in our DFT code, with the same PAW files. A threshold shift is the vacuum step of a blank, which is the same stack with a layer of HfO₂, less this stack's. The learned potential is poor for open 4f shells, so it melted La in place of Pm, and only the DFT relaxation tells the two apart. There Pm is trivalent, with its 4f electrons held in the core, so their levels are left out of the gap.", "check_against_measurements": "This method missed its check: for six elements, differences between mean shifts were 0.32 V off, where 0.25 was allowed and predicting no change gives 0.44. That supports a large change's direction, and not its size. The other quantities are unchecked. No measured shift was compared for Pm.", "limits": "There is no silicon channel, gate metal or fixed charge, and the layer was put at the interface by hand. The potentials have no explicit long-range electrostatics. PET-MAD's energies favour large dipoles more than r²SCAN's do, so it probably exaggerates differences between layers. The slab's free faces can set its gap. The melt's height is fixed by an assumed volume for each oxide, which the added thickness mostly repeats.", "note": "This is one small glass. Its step scatters from glass to glass by 0.6 to 1.2 V, depending on the layer, so only the mean of many is a prediction. A state's shares are as our DFT code divides it among the atoms, and another division would give other shares.", "caution": "Some of these results are doubtful; see the notes after them.", "zero_of_the_shifts": "The blank only adds HfO₂ to HfO₂, which should shift nothing, yet its vacuum step lies 0.26 ± 0.05 V from that of the stack with no layer, for an unknown cause. So the zero of these shifts is unsure by about that much, and those from the blank were mostly more negative than the measured ones.", "threshold_shift_of_all_cells_V": {"mean": -0.675, "standard_error": 0.064, "cells": 128, "mean_from_the_stack_with_no_layer": -0.411}, "r2SCAN": {"vacuum_step_hafnia_less_silica_eV": 0.54, "slab_gap_eV": 3.288, "highest_filled_state_shares": {"O": 0.96, "Si": 0.0, "Hf": 0.04, "La": 0.0, "Pm": 0.0}, "lowest_empty_state_shares": {"O": 0.64, "Si": 0.34, "Hf": 0.0, "La": 0.0, "Pm": 0.02}, "threshold_shift_V": -2.185, "largest_force_left_eV_per_angstrom": 0.098, "dopants": {"La": {"effective_coordination_number": 6.01, "oxygen_bond_angstrom": 2.47, "share_of_its_oxygens_on_Si": 0.5, "share_of_its_oxygens_on_Hf": 0.55}, "Pm": {"effective_coordination_number": 5.42, "oxygen_bond_angstrom": 2.345, "share_of_its_oxygens_on_Si": 0.67, "share_of_its_oxygens_on_Hf": 0.33}}, "Si_O_Si_bridges": 39, "oxygens_on_one_Si": 17, "O_O_bonds": 0}, "structure_from_the_learned_potentials": {"cell_angstrom": [10.5, 10.5, 29.0], "elements": "O Si Si O O Si Si O O Si O O Si O O O O O Si O O O O O O O O O Si O O Si O O O Si Si O O O Si O O O Si O O Si O O Si Si Si O Si O O O O Si O O Si Si Si O Si Si O O O O O O Hf O Hf Hf O O O O Hf Hf O Hf O O O O O O Hf Hf O O Hf Hf O O Hf O O Hf Hf O O O O Hf Hf O O Hf O O Hf O O O O O Hf O O Hf O Hf O Hf O O O O Hf O O O Hf O O O O Hf La O Pm La O Pm O La O O O O O O O Pm O La Pm O", "tags": "01110100000101101000111101010101000000001111011110100011100101011101100111221122212122111222121122112212222111121121112212121211122222121122112111111111111111111111", "positions_angstrom": [[0.079, 10.281, 7.458], [9.527, 4.56, 13.549], [6.67, 5.614, 10.556], [0.975, 3.417, 9.597], [1.404, 2.57, 7.254], [6.562, 3.182, 8.912], [5.028, 10.358, 6.822], [2.867, 2.865, 5.144], [10.083, 4.404, 7.478], [9.795, 4.608, 5.866], [2.537, 8.238, 8.226], [7.822, 2.77, 9.898], [1.362, 2.436, 5.633], [9.758, 2.275, 18.265], [4.536, 0.248, 10.826], [9.0, 10.304, 5.299], [7.678, 6.801, 10.014], [5.268, 10.115, 8.401], [1.043, 3.939, 8.054], [8.203, 4.44, 5.515], [8.7, 9.161, 8.995], [5.408, 6.31, 11.28], [1.195, 1.815, 11.68], [2.835, 9.92, 15.276], [4.459, 1.349, 6.519], [3.61, 7.429, 16.261], [0.972, 0.906, 5.242], [4.162, 8.216, 10.149], [0.024, 10.211, 5.82], [1.923, 2.429, 18.112], [4.045, 9.175, 6.289], [4.029, 1.732, 10.229], [6.815, 3.069, 7.298], [0.403, 8.743, 5.299], [2.076, 5.134, 7.659], [9.358, 0.05, 8.51], [3.682, 5.298, 7.881], [0.218, 3.483, 5.106], [10.279, 6.094, 5.416], [7.656, 1.917, 5.179], [3.928, 6.672, 10.707], [3.27, 3.477, 13.905], [5.382, 4.302, 15.403], [2.586, 1.364, 9.482], [0.621, 7.326, 6.039], [3.744, 5.6, 9.461], [3.81, 2.657, 11.492], [5.082, 9.515, 9.913], [6.566, 9.185, 10.501], [2.228, 7.192, 5.829], [2.395, 8.481, 15.862], [4.264, 2.882, 5.99], [7.805, 0.562, 6.044], [8.265, 0.832, 7.589], [8.072, 3.158, 11.515], [5.242, 2.287, 9.279], [6.3, 4.765, 9.211], [6.435, 10.212, 6.04], [4.238, 3.925, 7.247], [3.903, 3.585, 15.395], [4.31, 6.599, 7.128], [0.697, 8.301, 10.241], [3.308, 7.849, 6.838], [1.083, 1.77, 10.102], [1.055, 8.118, 8.774], [10.228, 0.943, 9.584], [7.058, 3.302, 5.727], [7.988, 8.37, 10.241], [2.711, 6.433, 11.699], [5.545, 3.432, 5.11], [0.199, 7.421, 7.624], [9.522, 3.76, 12.06], [9.695, 7.347, 20.16], [1.952, 5.757, 18.209], [4.2, 3.924, 22.368], [0.318, 3.927, 23.843], [5.733, 9.161, 19.778], [3.235, 7.426, 18.488], [5.615, 5.679, 21.886], [3.086, 5.674, 22.08], [2.76, 0.423, 23.891], [4.454, 9.082, 18.274], [6.864, 2.173, 23.469], [0.648, 5.704, 19.82], [8.337, 5.675, 22.081], [6.864, 9.173, 23.469], [9.308, 7.197, 16.418], [1.649, 0.281, 19.514], [4.576, 5.789, 18.218], [8.009, 7.423, 23.893], [5.569, 3.927, 23.841], [5.613, 2.177, 21.883], [3.165, 3.992, 18.517], [1.615, 9.172, 23.47], [9.695, 0.476, 20.208], [9.73, 3.922, 20.283], [1.614, 5.673, 23.471], [4.201, 7.425, 22.37], [8.438, 4.029, 14.619], [9.838, 5.456, 18.246], [1.614, 2.174, 23.469], [0.319, 0.427, 23.842], [4.467, 4.011, 20.228], [9.452, 3.924, 22.369], [9.451, 7.426, 22.369], [0.318, 7.429, 23.845], [0.364, 2.178, 21.885], [7.247, 2.387, 17.996], [9.595, 6.163, 13.262], [8.515, 7.238, 18.387], [5.873, 5.682, 19.788], [3.087, 9.173, 22.081], [1.712, 7.599, 19.883], [8.444, 3.908, 18.714], [8.01, 0.423, 23.891], [7.268, 5.533, 18.097], [8.536, 0.638, 18.282], [6.975, 7.464, 19.86], [2.759, 7.421, 23.893], [3.086, 2.176, 22.08], [8.116, 0.349, 16.333], [8.336, 9.175, 22.081], [8.391, 8.87, 15.769], [2.76, 3.923, 23.894], [1.832, 8.712, 17.423], [9.45, 0.425, 22.368], [6.994, 3.905, 20.093], [5.795, 2.151, 19.725], [6.874, 8.317, 14.664], [4.2, 0.425, 22.368], [5.568, 0.428, 23.842], [0.366, 5.679, 21.886], [8.337, 2.175, 22.079], [5.568, 7.428, 23.844], [0.44, 9.225, 19.732], [0.365, 9.178, 21.885], [9.475, 9.243, 18.254], [4.578, 0.461, 20.253], [6.865, 5.673, 23.47], [5.615, 9.177, 21.886], [4.436, 7.388, 20.247], [9.37, 9.428, 14.092], [8.01, 3.923, 23.893], [0.695, 2.148, 19.725], [0.687, 5.665, 16.084], [7.681, 1.923, 12.437], [0.2, 8.03, 12.796], [5.818, 6.644, 16.082], [7.203, 4.557, 11.645], [3.226, 0.57, 17.625], [1.752, 3.97, 20.05], [7.408, 10.1, 12.904], [4.161, 1.99, 15.709], [4.548, 2.448, 18.254], [1.376, 7.64, 14.92], [0.547, 4.284, 14.132], [2.896, 4.31, 16.409], [7.076, 8.249, 17.364], [6.957, 0.282, 19.453], [3.644, 1.057, 13.59], [8.782, 8.655, 11.571], [6.874, 2.393, 15.303], [1.936, 4.079, 12.171], [5.771, 0.775, 13.975]]}, "structure_after_r2SCAN": {"cell_angstrom": [10.5, 10.5, 29.0], "elements": "O Si Si O O Si Si O O Si O O Si O O O O O Si O O O O O O O O O Si O O Si O O O Si Si O O O Si O O O Si O O Si O O Si Si Si O Si O O O O Si O O Si Si Si O Si Si O O O O O O Hf O Hf Hf O O O O Hf Hf O Hf O O O O O O Hf Hf O O Hf Hf O O Hf O O Hf Hf O O O O Hf Hf O O Hf O O Hf O O O O O Hf O O Hf O Hf O Hf O O O O Hf O O O Hf O O O O Hf La O Pm La O Pm O La O O O O O O O Pm O La Pm O", "tags": "01110100000101101000111101010101000000001111011110100011100101011101100111221122212122111222121122112212222111121121112212121211122222121122112111111111111111111111", "positions_angstrom": [[0.079, 10.281, 7.458], [9.773, 4.952, 13.43], [6.582, 5.721, 10.488], [0.977, 3.439, 9.592], [1.404, 2.57, 7.254], [6.587, 3.24, 8.915], [5.028, 10.358, 6.822], [2.867, 2.865, 5.144], [10.083, 4.404, 7.478], [9.795, 4.608, 5.866], [2.537, 8.238, 8.226], [7.909, 2.972, 9.872], [1.362, 2.436, 5.633], [10.033, 2.993, 17.868], [4.507, 0.334, 10.808], [9.0, 10.304, 5.299], [7.519, 6.9, 9.845], [5.268, 10.115, 8.401], [1.043, 3.939, 8.054], [8.203, 4.44, 5.515], [8.669, 9.178, 8.96], [5.328, 6.363, 11.272], [1.213, 1.886, 11.667], [3.03, 10.671, 15.086], [4.459, 1.349, 6.519], [3.822, 8.151, 15.913], [0.972, 0.906, 5.242], [4.132, 8.291, 10.154], [0.024, 10.211, 5.82], [2.199, 3.142, 17.72], [4.045, 9.175, 6.289], [4.019, 1.79, 10.145], [6.815, 3.069, 7.298], [0.403, 8.743, 5.299], [2.076, 5.134, 7.659], [9.358, 0.05, 8.51], [3.682, 5.298, 7.881], [0.218, 3.483, 5.106], [10.279, 6.094, 5.416], [7.656, 1.917, 5.179], [3.864, 6.742, 10.675], [3.495, 3.998, 13.547], [5.618, 4.94, 14.986], [2.575, 1.378, 9.417], [0.621, 7.326, 6.039], [3.711, 5.647, 9.445], [3.763, 2.826, 11.303], [5.057, 9.581, 9.927], [6.553, 9.291, 10.483], [2.228, 7.192, 5.829], [2.594, 9.201, 15.585], [4.264, 2.882, 5.99], [7.805, 0.562, 6.044], [8.265, 0.832, 7.589], [8.271, 3.503, 11.445], [5.317, 2.269, 9.254], [6.207, 4.802, 9.188], [6.435, 10.212, 6.04], [4.238, 3.925, 7.247], [4.149, 4.229, 15.015], [4.31, 6.599, 7.128], [0.703, 8.575, 10.172], [3.308, 7.849, 6.838], [1.096, 1.794, 10.1], [1.039, 8.212, 8.736], [10.226, 0.963, 9.578], [7.058, 3.302, 5.727], [7.93, 8.412, 10.213], [2.584, 6.533, 11.584], [5.545, 3.432, 5.11], [0.199, 7.421, 7.624], [9.703, 4.25, 11.867], [9.986, 8.07, 19.753], [2.23, 6.473, 17.824], [4.49, 4.658, 21.963], [0.608, 4.661, 23.438], [6.016, 9.872, 19.375], [3.509, 8.143, 18.134], [5.905, 6.413, 21.48], [3.376, 6.408, 21.675], [3.05, 1.157, 23.486], [4.701, 9.819, 17.894], [7.154, 2.908, 23.064], [0.928, 6.411, 19.425], [8.627, 6.409, 21.675], [7.154, 9.907, 23.064], [9.592, 7.897, 16.068], [1.939, 1.002, 19.117], [4.849, 6.51, 17.828], [8.299, 8.157, 23.487], [5.859, 4.661, 23.435], [5.903, 2.911, 21.478], [3.439, 4.696, 18.127], [1.905, 9.906, 23.065], [9.992, 1.195, 19.792], [10.01, 4.65, 19.874], [1.904, 6.407, 23.066], [4.491, 8.159, 21.964], [8.624, 4.535, 14.455], [10.118, 6.15, 17.841], [1.904, 2.908, 23.063], [0.609, 1.161, 23.437], [4.752, 4.74, 19.817], [9.742, 4.658, 21.963], [9.741, 8.16, 21.964], [0.608, 8.163, 23.44], [0.654, 2.912, 21.48], [7.514, 3.065, 17.633], [9.995, 6.555, 13.296], [8.787, 7.933, 18.034], [6.154, 6.39, 19.398], [3.377, 9.907, 21.675], [2.001, 8.298, 19.537], [8.716, 4.611, 18.312], [8.3, 1.157, 23.486], [7.536, 6.245, 17.706], [8.826, 1.349, 17.934], [7.261, 8.171, 19.49], [3.049, 8.155, 23.488], [3.376, 2.91, 21.674], [8.381, 1.028, 15.981], [8.626, 9.909, 21.675], [8.646, 9.548, 15.482], [3.05, 4.658, 23.489], [2.034, 9.419, 17.14], [9.74, 1.159, 21.962], [7.284, 4.62, 19.698], [6.078, 2.857, 19.33], [7.119, 8.915, 14.361], [4.49, 1.159, 21.962], [5.858, 1.163, 23.436], [0.655, 6.413, 21.481], [8.626, 2.91, 21.674], [5.858, 8.162, 23.439], [0.748, 9.924, 19.304], [0.655, 9.912, 21.479], [9.736, 9.946, 17.851], [4.847, 1.188, 19.83], [7.155, 6.407, 23.065], [5.905, 9.912, 21.48], [4.726, 8.111, 19.846], [9.561, 9.992, 13.728], [8.3, 4.657, 23.488], [0.973, 2.872, 19.322], [0.95, 6.316, 15.713], [8.021, 2.327, 12.461], [0.28, 8.474, 12.608], [6.057, 7.252, 15.731], [7.276, 4.793, 11.588], [3.501, 1.285, 17.352], [2.042, 4.689, 19.661], [7.517, 10.507, 12.635], [4.406, 2.645, 15.418], [4.818, 3.14, 17.872], [1.6, 8.398, 14.578], [0.757, 4.509, 13.959], [3.165, 5.015, 16.006], [7.326, 8.947, 17.021], [7.245, 0.984, 19.091], [3.831, 1.612, 13.468], [8.752, 8.621, 11.523], [7.058, 2.889, 15.008], [1.923, 4.242, 12.009], [5.927, 1.214, 13.681]]}, "notes_on_the_results": {"known_limit": "Where our DFT code holds a lanthanide's 4f shell in the core, it uses pslibrary's PAW files with an added f projector. That projector was set by agreement with VASP, so a repeat in VASP isn't wholly independent. "}, "run_times": ["melt and quench of 2 cells with the learned potential PET-MAD, 64 runs (164 atoms): 2,078 to 4,706 s each on 4 vCPUs (AMD EPYC, Intel Xeon).", "r²SCAN relaxation in our DFT code, 128 runs (164 atoms): 149 to 1,070 s each on 16 vCPUs (AMD EPYC, Intel Xeon).", "HSE06 single point in our DFT code, 4 runs (164 atoms): 526 to 915 s each on 16 vCPUs (AMD EPYC, Intel Xeon)."]}